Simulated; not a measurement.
{"formula": "Ca3Ga2GeSi", "space_group": "Imm2", "property": "plasma frequency and Fermi velocity", "method": {"name": "r²SCAN", "program": "The DFT code and BoltzTraP2 26.3.1", "known_error": "In our tests on 28 metals, its plasma frequencies missed the measured ones by 13% in the median and were mostly too high, most of all in the magnets Fe and FeSn, at 1.7 and 2.6 times the measured."}, "notes": ["BoltzTraP2 interpolated the bands from 214 irreducible k-points. The sums over the Fermi surface are at 300 K, without spin–orbit coupling. The plasma frequency is Drude's, unscreened. All electrons are taken to have one mean free path λ, which isn't calculated. Correlations that make electrons heavier are left out."], "structure": {"cell": {"a": 4.057, "b": 4.506, "c": 18.191}, "sites": [["Ca", "2a", 0, 0, 0], ["Ca", "2a", 0, 0, 0.3683], ["Ca", "2b", 0, 0.5, 0.6832], ["Ga", "2b", 0, 0.5, 0.117], ["Ga", "2b", 0, 0.5, 0.2495], ["Ge", "2a", 0, 0, 0.8285], ["Si", "2a", 0, 0, 0.5417]], "relaxed_in": "r²SCAN", "starting_structure": "a calculated one from the Open Quantum Materials Database"}, "values": {"plasma_frequency_eV": 2.73, "rms_fermi_velocity_1e5_m_per_s": 5.41, "resistivity_times_mean_free_path_1e-16_ohm_m2": 36.6, "lowest_plasma_frequency_eV": 1.25, "highest_plasma_frequency_eV": 3.32, "resistivity_times_mean_free_path_along_best_axis_1e-16_ohm_m2": 22.5, "resistivity_times_mean_free_path_along_worst_axis_1e-16_ohm_m2": 187}, "ground_state": {"method": "r²SCAN", "program": "dft", "energy_above_hull_meV_per_atom": 0, "magnetic_order": "none"}, "notes_on_the_results": {"notes": ["The plasma frequency is 3.32 eV along a, 3.13 along b and 1.25 along c, with a root mean square of 2.73. On their own k-mesh, these sums have 0.23 states per eV and atom at the Fermi level.", "The resistivity times λ is 22.5 × 10⁻¹⁶ Ω m² along a, 31.1 along b and 187 along c, with a harmonic mean of 36.6."]}, "run_times": {"this_property": ["r²SCAN single point with band energies (7 atoms, 320 k-points, bands at 93 k-points): 24 s on 4 vCPUs (AMD EPYC).", "r²SCAN single point with band energies, 2 runs (7 atoms, 320 k-points): 16 s (bands at 214 k-points) and 18 s (bands at 320 k-points) on 16 vCPUs (AMD EPYC).", "BoltzTraP2, band interpolation and Boltzmann transport, 2 runs (7 atoms, 3 bands): 3 s (93 irreducible k-points) and 3 s (214 irreducible k-points) on 4 vCPUs (AMD EPYC).", "Together these used 11 vCPU-minutes."]}}